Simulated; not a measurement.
{"title": "Rh dissolved in NbAl₃", "series": ["Guests in NbAl₃, on the Al site", "Guests in NbAl₃, on the Nb site", "Rh in intermetallic compounds, on a host atom's site"], "method": "Plane-wave PAW DFT in our DFT code, in a neutral periodic cell of the ideal crystal, of fixed size, at 0 K, with no zero-point energy or spin–orbit coupling. The learned potential PET-OMat-S 1.0 proposed starting structures, and gives none of the values. r²SCAN relaxed them with quicker settings: a 2×2×2 k-mesh, a smearing of 0.2 eV, coarser grids, larger cores for a host's late metals, and plane waves that fade out around 390 eV. r²SCAN's energies are single points at those structures, on a 6×6×5 mesh (interpolated from a coarser one) with that cutoff at 450 eV and a search for lower electronic and magnetic states, and are extrapolated from a smearing of 0.1 eV to none. PBEsol, RPBE and optB86b-vdW gave single points on the coarse mesh, with spin only where r²SCAN has moments and with those structures stretched to each one's own lattice, and take r²SCAN's correction for the mesh.", "definitions": "A solution energy is that of putting one guest atom in the crystal, and is positive where that costs energy. The guest comes from face-centred cubic Rh. A removed host atom goes to a reservoir at either of two limits. Each is where the host meets that pure element (body-centred cubic Nb; face-centred cubic Al) or, if that comes first, where the other element's vacancies cost nothing. Each method has its own limits, which are named as in r²SCAN. These are outer bounds, which ignore antisites, the host's other compounds and any that the guest would form. A relaxation volume is by how much the defect would swell the crystal at a fixed shape (which the bulk modulus also assumes), from the cell's pressure. The strain energy is roughly what that swelling would take off the solution energy, and hasn't been taken off. A route's highest saddle includes the making of any vacancy, and so is its activation energy in equilibrium, along its easiest direction. Routes and sites that aren't listed aren't compared, and may be lower.", "known_errors": "These solution energies haven't been checked against measurements. In compounds, activation energies were on average 51% off the measured ones, and 9 of 10 were too high. That misses our mark for the values. In tests, a final mesh 1.6 times as dense moved 9 solution energies by 0.03 eV on average (0.9% of their size, and 0.06 eV at most). Cells of twice the size moved 15 solution energies by 0.05 eV on average (1.4% of their size, and 0.19 eV at most). VASP in our DFT code's place moved 9 solution energies by 0.01 eV on average (0.3% of their size, and 0.03 eV at most).", "host": {"name": "NbAl₃", "structure": "TiAl₃ type", "space_group": "I4/mmm (139)", "r²SCAN lattice constants, Å": [3.835, 3.835, 8.579], "r²SCAN bulk modulus, GPa": 136, "supercell": "108 sites, at least 11.5 Å from their images", "formation energy, eV per atom": {"r²SCAN": -0.48, "PBEsol": -0.42, "RPBE": -0.42, "optB86b-vdW": -0.42}, "r²SCAN mean Bader charges, e": {"Nb": -0.58, "Al": 0.19}, "r²SCAN chemical potentials, in eV from the pure elements'": {"Nb-rich": {"Nb": 0.0, "Al": -0.64}, "Al-rich": {"Nb": -1.93, "Al": 0.0}}}, "sites": {"on the Nb site": {"solution energy, eV": {"against pure Nb": {"r²SCAN": 0.26, "PBEsol": 0.14, "RPBE": 0.08, "optB86b-vdW": 0.14}, "Nb-rich": {"r²SCAN": 0.26, "PBEsol": 0.14, "RPBE": 0.08, "optB86b-vdW": 0.14}, "Al-rich": {"r²SCAN": -1.66, "PBEsol": -1.56, "RPBE": -1.6, "optB86b-vdW": -1.54}}, "agreement": "r²SCAN, PBEsol, RPBE and optB86b-vdW put its value against pure Nb from 0.08 to 0.26 eV, a spread of 69% of r²SCAN's value.", "in r²SCAN": {"guest's nearest atoms' distances, Å": {"Al": [2.51, 2.63, 2.64, 2.79, 2.79, 2.79, 2.8, 2.8, 2.98, 2.98, 2.98, 2.98]}, "guest's Bader charge, e": -2.38, "guest's Bader volume, Å³": 26.1, "guest's moment, μB": 0.0, "relaxation volume, Å³": -4.0, "those distances in the perfect crystal, Å": {"Al": [2.71, 2.71, 2.71, 2.71, 2.88, 2.88, 2.88, 2.88, 2.88, 2.88, 2.88, 2.88]}, "guest's distance from the site, Å": 0.2, "largest move of a host atom, Å": 0.12, "strain energy of the fixed cell, eV": 0.0, "atoms around the guest (x y z from it, Å)": "Al 1.78 -1.77 0.00; Al -2.01 -1.70 0.00; Al 1.71 2.01 0.00; Al -1.97 1.98 0.00; Al -0.13 -1.79 -2.14; Al -0.13 -1.79 2.14; Al 1.80 0.13 -2.14; Al 1.80 0.13 2.14; Al -2.07 0.14 -2.14; Al -2.07 0.14 2.14; Al -0.13 2.08 -2.14; Al -0.13 2.08 2.14"}}, "on the Al site": {"solution energy, eV": {"against pure Al": {"r²SCAN": 0.18, "PBEsol": 0.02, "RPBE": -0.06, "optB86b-vdW": 0.03}, "Nb-rich": {"r²SCAN": -0.46, "PBEsol": -0.54, "RPBE": -0.62, "optB86b-vdW": -0.53}, "Al-rich": {"r²SCAN": 0.18, "PBEsol": 0.02, "RPBE": -0.06, "optB86b-vdW": 0.03}}, "agreement": "r²SCAN, PBEsol, RPBE and optB86b-vdW put its value against pure Al from -0.06 to 0.18 eV, a spread of 133% of r²SCAN's value, and differ on its sign.", "in r²SCAN": {"guest's nearest atoms' distances, Å": {"Al": [2.62, 2.62, 2.62, 2.62, 2.71, 2.71, 2.71, 2.71], "Nb": [2.95, 2.95, 2.96, 2.96]}, "guest's Bader charge, e": -2.73, "guest's Bader volume, Å³": 25.0, "guest's moment, μB": 0.0, "relaxation volume, Å³": 0.9, "those distances in the perfect crystal, Å": {"Al": [2.71, 2.71, 2.71, 2.71, 2.88, 2.88, 2.88, 2.88], "Nb": [2.88, 2.88, 2.88, 2.88]}, "guest's distance from the site, Å": 0.0, "largest move of a host atom, Å": 0.17, "strain energy of the fixed cell, eV": 0.0, "atoms around the guest (x y z from it, Å)": "Al -1.85 -1.85 0.00; Al 1.85 1.85 0.00; Al -1.85 1.85 0.00; Al 1.85 -1.85 0.00; Al 0.00 1.83 -2.00; Al -1.84 0.00 2.00; Al 1.84 0.00 2.00; Al 0.00 -1.84 -2.00; Nb 0.00 -1.98 2.19; Nb 1.98 0.00 -2.19; Nb 0.00 1.98 2.19; Nb -1.98 0.00 -2.19", "each Wyckoff site's energy over the lowest, with the quicker settings, eV": [["2b", 1.02], ["4d", 0.0]]}}}, "compared": {"Nb-rich": {"lowest of these sites": {"r²SCAN": "Al site", "PBEsol": "Al site", "RPBE": "Al site", "optB86b-vdW": "Al site"}, "each route's highest saddle over the guest on its lowest site, eV": {"by Al vacancies": {"r²SCAN": 3.69, "PBEsol": 3.7, "RPBE": 3.39, "optB86b-vdW": 3.52}}}, "Al-rich": {"lowest of these sites": {"r²SCAN": "Nb site", "PBEsol": "Nb site", "RPBE": "Nb site", "optB86b-vdW": "Nb site"}, "each route's highest saddle over the guest on its lowest site, eV": {"by Al vacancies": {"r²SCAN": 6.18, "PBEsol": 5.84, "RPBE": 5.49, "optB86b-vdW": 5.65}}}}, "run_times": ["r²SCAN relaxation of the perfect supercell, in our DFT code (108 atoms): 38 s on 16 vCPUs (AMD EPYC).", "r²SCAN single points at the full cutoff, on the fine mesh with a search for lower electronic states, and on the coarse mesh, in our DFT code, 3 runs (108 atoms): 23 to 29 s each on one H100.", "single points in PBEsol, RPBE, optB86b-vdW, in our DFT code, 3 runs (108 atoms): 12 to 18 s each on one H100.", "relaxations of a reference crystal or molecule in each functional, in our DFT code, 8 runs (1 to 4 atoms): 4 to 59 s each on 8 vCPUs (AMD EPYC, AMD EPYC 9755).", "a search for single sites' forms with the learned potential PET-OMat-S 1.0, which only proposes structures, 2 runs (108 atoms): 54 to 114 s each on 4 vCPUs (AMD EPYC, Intel Xeon).", "r²SCAN relaxations of one site, in our DFT code, 2 runs (108 atoms): 191 to 359 s each on 8 vCPUs (AMD EPYC 9755)."]}